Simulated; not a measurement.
{"formula": "Ti2MnPt2CuGa2", "space_group": "P-4m2", "property": "orbital make-up of the electronic states", "method": {"name": "r²SCAN, with Löwdin's projections of the states", "program": "our DFT code", "known_error": "In our tests on 61 crystals, our DFT code and VASP agreed within 0.05 eV on a centre and 1 point on a share nine times in ten, but another choice of orbitals often changes a share by 10 to 60% of itself, and typically moves a centre by 0.1 eV, or by 0.3 for an early metal's d and 0.7 for a metal's p."}, "notes": ["Our DFT code projects the states on free atoms' orbitals, made orthogonal by Löwdin's method, and our own script averages over energy, so counts and shares are approximate.", "A shell's centre is the mean energy of the middle 80% of its filled states, over all its element's atoms, and its marks are the means around their 10% and 90% points. Its count includes its share of the bonds, so a formally empty shell has one too.", "Energies are from the Fermi level, and states are counted down to −12 eV, or −17 for Ti 3d, Ga 4s and Ga 4p. A shell may have gaps between its marks, so its centre is a mean and needn't be a level. Weight in a distant band can pull a mark far out, and the centre too.", "Densities of states are of both spins, and are converged to about 5%, except beside narrow peaks and in dips. Those at the Fermi level are averaged over about 0.1 eV, so beside a steep edge they take in its tail.", "The rest of the states lies in shells that aren't named, such as most elements' outer s, or in no orbital, as between the atoms. Most metals' empty p shells aren't projected on, so their neighbours' counts and shares take in part of that weight.", "These states are calculated without spin–orbit coupling, which would split Pt 5d.", "The remaining notes are on the crystal's structure and ground state.", "r²SCAN can give a metal moments that are too large, or that the real one lacks, and can choose the wrong order."], "structure": {"cell": {"a": 4.321, "c": 6.21}, "sites": [["Ti", "2g", 0, 0.5, 0.2549], ["Mn", "1a", 0, 0, 0], ["Pt", "1b", 0.5, 0.5, 0], ["Pt", "1d", 0, 0, 0.5], ["Cu", "1c", 0.5, 0.5, 0.5], ["Ga", "2g", 0, 0.5, 0.7466]], "relaxed_in": "r²SCAN", "starting_structure": "a calculated one from the Open Quantum Materials Database"}, "values": {"filled_shells": {"Ti 3d": {"electrons_per_atom": 2.9, "centre_eV": -2.53, "lower_mark_eV": -5.8, "upper_mark_eV": -0.4}, "Mn 3d": {"electrons_per_atom": 5.7, "centre_eV": -2.7, "lower_mark_eV": -4.7, "upper_mark_eV": -0.7}, "Pt 5d": {"electrons_per_atom": 8.9, "centre_eV": -4.54, "lower_mark_eV": -5.9, "upper_mark_eV": -2.6}, "Cu 3d": {"electrons_per_atom": 9.7, "centre_eV": -3.55, "lower_mark_eV": -4.7, "upper_mark_eV": -2.5}, "Ga 4s": {"electrons_per_atom": 1.2, "centre_eV": -7.83, "lower_mark_eV": -9.7, "upper_mark_eV": -2.7}, "Ga 4p": {"electrons_per_atom": 2.8, "centre_eV": -3.99, "lower_mark_eV": -6.8, "upper_mark_eV": -1.0}}, "states_at_the_fermi_level_per_eV_per_atom": 0.47, "mean_states_per_eV_per_atom_in_ranges_from_the_fermi_level": {"−1.5 to 0 eV": 0.52, "−0.3 to 0 eV": 0.43, "0 to 0.3 eV": 0.57, "0 to 1.5 eV": 0.92}, "shares_at_the_fermi_level_percent": {"Ti 3d": 41, "Mn 3d": 24, "Pt 5d": 14, "Ga 4p": 8, "Ga 4s": 2, "Cu 3d": 1, "the rest": 10}, "states_at_the_fermi_level_per_eV_per_atom_of_its_element": {"Ti 3d": 0.77, "Mn 3d": 0.91, "Pt 5d": 0.26, "Cu 3d": 0.03, "Ga 4s": 0.029, "Ga 4p": 0.16}}, "ground_state": {"method": "r²SCAN", "program": "our DFT code", "energy_above_hull_meV_per_atom": 79, "magnetic_order": "antiferromagnetic"}, "notes_on_the_results": {"notes": ["Within 1.5 eV of the Fermi level the density of states, per eV and atom and averaged over about 0.1 eV, is highest (1.62) at +1.15 eV. Within 1.5 eV of the Fermi level it is lowest (0.30) at −0.40 eV."]}, "run_times": {"this_property": ["Our DFT code, r²SCAN single point with density of states (16 atoms, 6×6×6 k-mesh, 11×11×11 k-mesh for the density of states, spin-polarised): 2.4 min on 16 vCPUs (AMD EPYC)."]}}